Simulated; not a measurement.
{"formula": "Al4SnS7", "space_group": "Pmn2_1", "property": "lattice thermal conductivity", "of": {"temperature_K": 300}, "method": {"name": "the phonons' Boltzmann equation with three-phonon, four-phonon and isotope scattering, and wave-like tunnelling between branches, on forces from r²SCAN", "program": "The DFT code, phono3py 4.13 and FourPhonon 1.3, with our own scripts for the force constants", "known_error": "In our test of r²SCAN near 300 K on 44 crystals that are bonded in three dimensions, it lay typically 13% above single crystals' measured values and 50% above polycrystals', and one in ten was off by a factor of 2."}, "notes": ["The crystal is taken as perfectly ordered, and any mixing of its elements on one kind of site, as in a solid solution, would usually lower the conductivity, and greatly if their masses differ widely.", "The conductivity is a mean over directions, for the perfect lattice as it is at 0 K, whether or not that survives to this temperature.", "The force constants were fitted to the forces in 70 randomly displaced supercells, with Born charges found by perturbation theory with r²SCAN.", "The strongest bonds set the cubic forces' share, which says little of a loosely held atom.", "The carriers' medians are weighted by the heat that each mode carries, and that of the free path needn't be the product of the other two. These medians follow whichever modes still carry the heat, so more scattering can raise them.", "Branches are counted from the lowest at each wavevector.", "The phonons' mesh has 243 wavevectors, and a listed mode's share of the heat is that of all its equivalent wavevectors together. The modes nearest Γ also stand for the longer waves that the mesh misses, so their shares, and those of the lowest frequencies, depend on the mesh.", "Tunnelling between branches is in the conductivity, and is left out of the shares of the heat and of the medians.", "An element's sites are numbered in the order in which the structure lists them.", "Wavevectors q are in the reciprocal axes of the conventional cell.", "The values leave out spin–orbit coupling.", "The remaining notes are on the crystal's structure and ground state.", "The crystal lies 8 meV per atom above another structure of this formula, one built by analogy with a form of Ga₄SnS₇, in space group Pc.", "The gap in r²SCAN is typically 20 to 30% too narrow, by our tests."], "values": {"conductivity_W_per_m_K": 3.6, "conductivity_by_axis_W_per_m_K": {"a": 2.8, "b": 3.4, "c": 4.7}, "isotopically_pure_conductivity_W_per_m_K": 3.7, "conductivity_in_100_nm_grains_W_per_m_K": 2.0, "conductivity_by_axis_within_one_100_nm_grain_W_per_m_K": {"a": 1.5, "b": 1.9, "c": 2.7}, "frequency_below_which_heat_is_carried_in_100_nm_grains_cm-1": {"50%": 57, "90%": 189}, "percent_of_heat_by_the_lowest_three_branches_in_100_nm_grains": 43, "lattice_thermal_diffusivity_mm2_per_s": 2.4, "isochoric_heat_capacity_MJ_per_m3_K": 1.48, "heat_carriers": {"median_free_path_nm": 97, "median_speed_km_per_s": 2.2, "median_lifetime_ps": 38, "percent_of_heat_capacity_that_carries_half_the_heat": 0.48}, "frequency_below_which_heat_is_carried_cm-1": {"50%": 32, "90%": 146}, "percent_of_heat_by_frequency_cm-1": {"0 to 20": 15, "20 to 40": 45, "40 to 60": 12, "60 to 80": 5, "80 to 100": 5, "100 to 120": 4, "120 to 140": 2, "140 to 160": 3, "160 to 180": 2, "180 to 200": 2, "over 200": 4}, "percent_of_heat_by_branch": {"1": 26, "2": 26, "3": 15, "4": 2, "5": 4, "6": 1, "7 to 72": 27}, "modes_that_carry_the_most_heat": [{"branch": 2, "at": "q = (0, 0, 1/9)", "equivalent_wavevectors": 2, "frequency_cm-1": 17, "speed_km_per_s": 2.7, "lifetime_ps": 190, "percent_of_heat": 4.1}, {"branch": 3, "at": "q = (0, 0, 1/9)", "equivalent_wavevectors": 2, "frequency_cm-1": 32, "speed_km_per_s": 4.8, "lifetime_ps": 58, "percent_of_heat": 4.0}, {"branch": 1, "at": "q = (0, 1/9, 1/9)", "equivalent_wavevectors": 4, "frequency_cm-1": 22, "speed_km_per_s": 2.5, "lifetime_ps": 100, "percent_of_heat": 3.4}, {"branch": 1, "at": "q = (1/3, 0, 0)", "equivalent_wavevectors": 2, "frequency_cm-1": 18, "speed_km_per_s": 2.4, "lifetime_ps": 140, "percent_of_heat": 3.3}, {"branch": 2, "at": "q = (0, 1/9, 0)", "equivalent_wavevectors": 2, "frequency_cm-1": 13, "speed_km_per_s": 2.5, "lifetime_ps": 190, "percent_of_heat": 3.2}, {"branch": 3, "at": "q = (0, 1/9, 0)", "equivalent_wavevectors": 2, "frequency_cm-1": 23, "speed_km_per_s": 3.6, "lifetime_ps": 80, "percent_of_heat": 2.9}, {"branch": 2, "at": "q = (1/3, 1/9, 0)", "equivalent_wavevectors": 4, "frequency_cm-1": 25, "speed_km_per_s": 2.5, "lifetime_ps": 79, "percent_of_heat": 2.8}, {"branch": 1, "at": "q = (0, 1/9, 0)", "equivalent_wavevectors": 2, "frequency_cm-1": 13, "speed_km_per_s": 2.2, "lifetime_ps": 210, "percent_of_heat": 2.7}], "heat_capacity_weighted_anharmonic_linewidth_percent_of_frequency": 1.2, "cubic_forces_at_classical_thermal_displacements_percent_of_harmonic": 17, "four_phonon_percent_of_heat_carrying_phonons_scattering": 8, "tunnelling_percent_of_conductivity": 5}, "structure": {"cell": {"a": 14.981, "b": 6.389, "c": 5.983}, "sites": [["Al", "4b", 0.1231, 0.1596, 0], ["Al", "4b", 0.2465, 0.68, 0.0077], ["Sn", "2a", 0, 0.4821, 0.5304], ["S", "2a", 0, 0.3426, 0.1028], ["S", "4b", 0.1207, 0.1869, 0.6194], ["S", "4b", 0.1242, 0.8347, 0.1188], ["S", "4b", 0.2464, 0.338, 0.1242]], "relaxed_in": "r²SCAN", "starting_structure": "a calculated one from the Alexandria database"}, "ground_state": {"method": "r²SCAN", "program": "dft", "energy_above_hull_meV_per_atom": 8, "magnetic_order": "none"}, "notes_on_the_results": {"notes": ["The conductivity would be 9% higher without four-phonon scattering, and unchanged in the relaxation-time approximation.", "Our own correction for the longest sound waves, which phono3py's mesh samples poorly, gives 17% of the conductivity.", "The grains' walls are taken to scatter every phonon. The conductivity in grains includes 0.17 W/(m K) of tunnelling, which was calculated again with the walls' scattering added to the modes' widths. The values by axis within one grain include tunnelling.", "Tunnelling isn't calculated again for the mean values without four-phonon scattering and with one isotope of each element, but is held at 0.16 W/(m K).", "By the fitted force constants, the lowest optical mode at Γ is 47 cm⁻¹, with 54% of its kinetic energy on S (20% on S4 and 18% on S2), 29% on Al (17% on Al2 and 12% on Al1) and 16% on Sn; and the lowest mode of the waves that double the cell, at q = (1/2, 0, 0), is 27 cm⁻¹, moving the atoms mostly along b, with 47% of its kinetic energy on S (14% on S4 and 14% on S2), 30% on Sn and 23% on Al (12% on Al2 and 11% on Al1). Under 40 cm⁻¹ the fit can be off by tens of cm⁻¹, and can hide a weak instability. A mode can be low because its atoms are heavy, so these shares needn't show which atom is held most loosely.", "A separate calculation of its harmonic spectrum, by frozen waves, found no imaginary mode at its own wavevectors."]}, "run_times": {"this_property": ["Drawing of randomly displaced supercells: 2 s on 4 vCPUs (Intel Xeon).", "r²SCAN single point, 74 runs: from 5 s (72 atoms, 3 k-points) to 54 s (120 atoms, 6 k-points) on 16 vCPUs, summing to 17 min.", "r²SCAN DFPT permittivity and Born charges with their ground state (24 atoms, 18 k-points, further k-points of its own for the field's response): 17 s on 16 vCPUs (AMD EPYC).", "phono3py and FourPhonon, phonon Boltzmann transport with three-phonon scattering and randomly sampled four-phonon processes, after a fit of force constants to given forces (24 atoms, 243 three-phonon q-points): 5.9 min on 16 vCPUs (Intel Xeon).", "Together these used 6.2 vCPU-hours."]}}